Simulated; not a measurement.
{"formula": "Sr2FeO4", "space_group": "I4/mmm", "property": "relaxed structure and formation energy", "method": {"name": "r²SCAN+U (U = 2.5 eV on Fe)", "program": "dft", "known_error": "On oxides and halides with a U in our tests, it missed measured formation enthalpies by 0.03 eV per atom and volumes by 1% on average. Its competing phases and elements may have used any of our builds. Put on one zero, their energies agreed within 0.13 meV per atom in nine of ten, but about one magnetic run in fifty ended in another state."}, "notes": ["A learned potential took the relaxation's first steps, and DFT finished it. No distortion of lower symmetry was looked for, except any that an order of spins or orbitals brings, so the crystal may be unstable against one.", "The hull is built from a list of measured and predicted phases of these elements, in the same method. Most of those were relaxed by a learned potential and then loosely by DFT, which in a few left the potential's cell as it was.", "The energies of the metals with a U, and of O₂, F₂ and Cl₂, each have a shift that is fitted to measured formation enthalpies.", "The states at the Fermi level are averaged over about 0.1 eV.", "A label such as O1 counts that element's sites, in the structure's order.", "The formation energy is relative to fcc Sr (ferromagnetic in r²SCAN, unlike the real metal; the moments lower that metal by about 8 meV per Sr atom), Fe's fitted energy and O₂'s fitted energy.", "r²SCAN+U can choose the wrong magnetic order, or give one to a crystal that really has none."], "caution": "Some of these results are doubtful; see the notes after them.", "values": {"formation_energy_eV_per_atom": -2.516, "energy_above_hull_meV_per_atom": 0, "band_gap_eV": 0.0, "states_at_fermi_level_per_eV_per_atom": 0.09, "unenhanced_sommerfeld_coefficient_mJ_per_K2_per_mol_of_atoms": 0.21, "density_g_per_cm3": 5.3, "volume_Å3_per_atom": 13.2, "magnetic_order": "ferromagnetic", "kind_of_order_is_decided_in_this_method": false, "net_moment_μB_per_formula_unit": 4.0, "dimensions_of_bonding": 3, "is_polar": false, "nearest_neighbours_Å": {"Fe–O": 1.93, "Sr–O": 2.49}, "neighbours": {"Sr": "9 O (1 at 2.49, 4 at 2.62 and 4 at 2.73 Å)", "Fe": "6 O (4 at 1.93 and 2 at 1.95 Å) [FeO₆ octahedron]", "O1": "2 Fe at 1.93 Å (180° apart) and 4 Sr at 2.62 Å", "O2": "1 Fe at 1.95 Å and 5 Sr (1 at 2.49 and 4 at 2.73 Å)"}, "shortest_distances_of_other_pairs_Å": {"Sr–Fe": 3.25, "Sr–Sr": 3.55, "Fe–Fe": 3.86}, "lowest_mixture_of_other_formulas": [{"formula": "Sr3Fe2O7", "space_group": "I4/mmm", "share_of_atoms": 0.857, "formation_energy_eV_per_atom": -2.403, "structure_is_from": "the Materials Project"}, {"formula": "SrO", "space_group": "Fm-3m", "share_of_atoms": 0.143, "formation_energy_eV_per_atom": -3.05, "structure_is_from": "the Materials Project"}], "energy_above_that_mixture_meV_per_atom": -21}, "structure": {"cell": {"a": 3.855, "c": 12.431}, "sites": [["Sr", "4e", 0, 0, 0.3571], ["Fe", "2a", 0, 0, 0], ["O", "4c", 0, 0.5, 0], ["O", "4e", 0, 0, 0.1569]], "relaxed_in": "r²SCAN+U (U = 2.5 eV on Fe)", "before_relaxation": {"source": "a calculated one from the Materials Project", "space_group": "I4/mmm", "cell": {"a": 3.84, "c": 12.382}, "sites": [["Sr", "4e", 0, 0, 0.3577], ["Fe", "2a", 0, 0, 0], ["O", "4c", 0, 0.5, 0], ["O", "4e", 0, 0, 0.1554]]}}, "measured": ["The measured magnetic order is antiferromagnetic, an elliptical cycloid with k = (0.137, 0.137, 0), at 1.8 K, by neutron diffraction, on a powder (Adler et al., Physical Review B, 2022).", "The measured ordered moment of its Fe atoms is 3.5 μB, the largest in a cycloid that falls to 1.9 μB, at 1.8 K, by neutron diffraction, on a powder (Adler et al., Physical Review B, 2022).", "The measured Néel temperature is 56 K, by neutron diffraction, on a powder (Adler et al., Physical Review B, 2022).", "A real order can be non-collinear, or repeat over a longer distance than any of the few arrangements that are calculated.", "An ordered moment that is measured by neutrons includes the orbital part, and in an antiferromagnet is lowered by zero-point fluctuations of the spins, while a calculated one is the spin within a sphere."], "notes_on_the_results": {"notes": ["Through its 9 O, Sr shares faces with 5 Sr and 4 Fe, edges with 4 Sr, and corners with 8 Sr and 1 Fe. Through its 6 O, Fe shares faces with 8 Sr, and corners with 2 Sr and 4 Fe (Fe–O–Fe 180°).", "Learned potentials relaxed some other structures of this formula and put them higher, and DFT didn't calculate them. The nearest is in space group P2_1/c, and is estimated to lie about 70 meV per atom higher.", "The relaxed crystal is itself among the listed phases, one from the Materials Project, and the Materials Project or the COD lists a sample in its space group.", "The magnetic order is undecided, since the lowest states are too close to rank with confidence.", "The Fe ions lie on a symmetry axis and, by a rough count from the net moment, may have their d level partly filled, and no run started from a Jahn–Teller distortion that alternates from ion to ion. So r²SCAN+U could have missed a gap that needs such a distortion, or an order of the orbitals or charges.", "Occupations of the d shells' natural orbitals, out of 1 for each spin, with U = 2.5 eV on Fe: Fe, majority 1.00 × 3, 0.89, 0.85 and minority 0.34, 0.28, 0.16 × 2, 0.15.", "The electrons with a U may settle in several states, and this is the lowest that a search found in this cell.", "Its electrons could fill whole bands, but these overlap the next by at least 1.92 eV.", "The crystal comes out as a metal with its U, which suits insulators: a U favours moments, and an order of charges or orbitals that would open a gap can be missed."]}, "run_times": {"relaxation_and_ground_state": ["r²SCAN+U single point, 14 runs (spin-polarised): from 5 s (7 atoms, 75 k-points, light settings) to 15 s (7 atoms, 972 k-points) on 4 vCPUs (AMD EPYC), summing to 2.0 min.", "r²SCAN+U single point, 5 runs (spin-polarised): from 7 s (14 atoms, 144 k-points, light settings) to 51 s (28 atoms, 400 k-points) on 16 vCPUs (AMD EPYC), summing to 1.8 min.", "r²SCAN+U search for the lowest filling of the orbitals, 2 runs (7 atoms, 32 k-points, spin-polarised, light settings): 4 to 21 s each on 4 vCPUs (AMD EPYC).", "r²SCAN+U relaxation, 3 runs (spin-polarised): from 9 s (7 atoms, 400 k-points, 6 steps) to 38 s (28 atoms, 120 k-points, 5 steps) on 16 vCPUs (AMD EPYC), summing to 73 s.", "r²SCAN+U single point (7 atoms, 288 k-points, light settings): 5 s on 4 vCPUs (AMD EPYC).", "r²SCAN+U single point with band energies, 2 runs (7 atoms, 1,600 k-points, spin-polarised): 8 s (bands at 14 k-points) and 13 s (bands at 210 k-points) on 16 vCPUs (AMD EPYC).", "Together these used 63 vCPU-minutes."]}}